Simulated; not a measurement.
{"formula": "Mg14BiSb", "space_group": "P-6m2", "property": "relaxed structure and formation energy", "method": {"name": "r²SCAN", "program": "dft", "known_error": "On alloys and other crystals with few anions or none in our tests, it missed measured formation enthalpies by 0.05 eV per atom and volumes by 1.5% on average. Its competing phases and elements may have used any of our builds. Put on one zero, their energies agreed within 0.13 meV per atom in nine of ten, but about one magnetic run in fifty ended in another state."}, "notes": ["A learned potential took the relaxation's first steps, and DFT finished it. No distortion of lower symmetry was looked for, except any that an order of spins or orbitals brings, so the crystal may be unstable against one.", "The values with spin–orbit coupling rest on a further run, with no atom moved. All the others leave it out.", "The hull is built from a list of measured and predicted phases of these elements, in the same method. Most of those were relaxed by a learned potential and then loosely by DFT, which in a few left the potential's cell as it was.", "Without spin–orbit coupling, which lowers free atoms of Tl, Pb, Bi and Po, the cohesive energy is too high.", "The states at the Fermi level are averaged over about 0.1 eV.", "A label such as Mg1 counts that element's sites, in the structure's order.", "The relaxed crystal is itself among the listed phases, one from the Materials Project."], "caution": "Some of these results are doubtful; see the notes after them.", "structure": {"cell": {"a": 6.379, "c": 10.431}, "sites": [["Mg", "2g", 0, 0, 0.2497], ["Mg", "3j", 0.8335, 0.1665, 0], ["Mg", "3k", 0.8347, 0.1653, 0.5], ["Mg", "6n", 0.5039, 0.4961, 0.2531], ["Bi", "1c", "1/3", "2/3", 0], ["Sb", "1d", "1/3", "2/3", 0.5]], "relaxed_in": "r²SCAN", "before_relaxation": {"source": "a calculated one from the Alexandria database", "space_group": "P-6m2", "cell": {"a": 6.402, "c": 10.584}, "sites": [["Mg", "2g", 0, 0, 0.2497], ["Mg", "3j", 0.8338, 0.1662, 0], ["Mg", "3k", 0.8351, 0.1649, 0.5], ["Mg", "6n", 0.5029, 0.4971, 0.2532], ["Bi", "1c", "1/3", "2/3", 0], ["Sb", "1d", "1/3", "2/3", 0.5]]}}, "values": {"formation_energy_eV_per_atom": -0.051, "energy_above_hull_meV_per_atom": 80, "cohesive_energy_eV_per_atom": 1.85, "band_gap_eV": 0.0, "states_at_fermi_level_per_eV_per_atom": 0.33, "unenhanced_sommerfeld_coefficient_mJ_per_K2_per_mol_of_atoms": 0.79, "density_g_per_cm3": 3.03, "volume_Å3_per_atom": 22.97, "magnetic_order": "none", "formation_energy_with_spin_orbit_eV_per_atom": -0.045, "band_gap_with_spin_orbit_eV": 0.0, "states_at_fermi_level_with_spin_orbit_per_eV_per_atom": 0.33, "dimensions_of_bonding": 3, "is_polar": false, "nearest_neighbours_Å": {"Mg–Mg": 3.12, "Mg–Bi": 3.19, "Mg–Sb": 3.19}, "neighbours": {"Mg1": "12 Mg at 3.19 Å [anticuboctahedron]", "Mg2": "10 Mg (6 at 3.19 and 4 at 3.21 Å) and 2 Bi at 3.19 Å [anticuboctahedron]", "Mg3": "10 Mg (6 at 3.16, 2 at 3.19 and 2 at 3.22 Å) and 2 Sb at 3.19 Å [anticuboctahedron]", "Mg4": "10 Mg at 3.12 to 3.26 Å, 1 Sb at 3.19 Å and 1 Bi at 3.24 Å [anticuboctahedron]", "Bi": "12 Mg (6 at 3.19 and 6 at 3.24 Å) [anticuboctahedron]", "Sb": "12 Mg at 3.19 Å [anticuboctahedron]"}, "lowest_mixture_of_other_formulas": [{"formula": "Mg", "share_of_atoms": 0.688}, {"formula": "Mg3Bi2", "space_group": "Ia-3", "share_of_atoms": 0.156, "formation_energy_eV_per_atom": -0.324, "structure_is_from": "the Materials Project"}, {"formula": "Mg3Sb2", "space_group": "Ia-3", "share_of_atoms": 0.156, "formation_energy_eV_per_atom": -0.517, "structure_is_from": "the Materials Project"}], "energy_above_that_mixture_meV_per_atom": 80}, "notes_on_the_results": {"notes": ["The formation energy is relative to hcp Mg, rhombohedral Bi and rhombohedral Sb.", "The Mg₃Sb₂ in the mixture lies 21 meV per atom below its usual form, which is in space group P-3m1 (COD 1539534).", "Learned potentials relaxed some other structures of this formula and put them higher, and DFT didn't calculate them, so one may still be lower. The nearest is in space group Amm2, and is estimated to lie about 20 meV per atom higher.", "No moments survive from a start with parallel spins."]}, "run_times": {"relaxation_and_ground_state": ["The learned potential PET-MAD, first guess at the structure, which DFT may not use (16 atoms): 11 s on 4 vCPUs (Intel Xeon).", "r²SCAN single point, 3 runs (16 atoms): from 12 s (144 k-points, light settings) to 29 s (144 k-points, spin-polarised, light settings) on 4 vCPUs (AMD EPYC), summing to 68 s.", "r²SCAN single point (16 atoms, 847 k-points): 28 s on 16 vCPUs (Intel Xeon).", "r²SCAN relaxation, 2 runs (16 atoms): 13 s (144 k-points, 5 steps) and 24 s (847 k-points, 4 steps) on 16 vCPUs (AMD EPYC).", "r²SCAN single point with band energies (16 atoms, 144 k-points, bands at 88 k-points): 17 s on 16 vCPUs (AMD EPYC).", "r²SCAN single point with density of states (16 atoms, 75 k-points, 600-point k-mesh for the density of states): 11 s on 16 vCPUs (AMD EPYC).", "r²SCAN+SOC single point with density of states (16 atoms, 75 k-points, 600-point k-mesh for the density of states): 27 s on 16 vCPUs (AMD EPYC).", "Together these used 37 vCPU-minutes."]}}